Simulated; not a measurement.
{"formula": "MnBPO4(OH)2", "space_group": "P3_221", "property": "refractive index and optical absorption", "method": {"name": "r²SCAN+U by independent particles, moved to HSE06's gap, without excitons, local fields, phonons or spin–orbit coupling", "program": "dft", "known_error": "We have no test on magnets, and in our tests on 54 other crystals with direct gaps over 1.2 eV, it missed the refractive index measured below the gap by 3% on average."}, "notes": ["In a magnet one shift for all transitions is crude, and those within an ion's own shell, which colour many such crystals, are missing.", "The onsets share the error of HSE06's gap. We have no test on such salts of divalent manganese, and in our tests on ten ionic halides without moments, to which it gave 4 to 6 eV, HSE06 was 1.1 to 2.6 eV narrower than the measured band gap.", "The remaining notes are on the crystal's structure and ground state.", "In our tests on oxides of divalent Mn or Ni, the gap in r²SCAN with a U was mostly too narrow, by up to 1.8 eV.", "r²SCAN+U can choose the wrong magnetic order, or give one to a crystal that really has none."], "values": {"refractive_index_at_long_wavelengths": 1.61, "electronic_permittivity": 2.6, "refractive_index_at_589_nm": 1.63, "refractive_index_at_589_nm_by_polarisation": {"across c": 1.62, "along c": 1.64}, "birefringence_at_long_wavelengths": 0.017, "birefringence_at_589_nm": 0.017, "abbe_number": 78, "onset_of_direct_absorption_at_1_per_μm_eV": 6.55, "onset_above_band_gap_eV": 0.69, "onset_of_direct_absorption_at_10_per_μm_eV": 8.24, "direct_absorption_at_589_nm_per_μm": 0, "efficiency_of_an_ideal_solar_cell_0.5_μm_thick_by_direct_absorption_percent": 0.0}, "structure": {"cell": {"a": 7.559, "c": 12.937}, "sites": [["Mn", "3a", 0.123, 0, "2/3"], ["Mn", "3b", 0.2557, 0, "1/6"], ["H", "6c", 0.024, 0.6262, 0.733], ["H", "6c", 0.285, 0.5995, 0.9291], ["B", "6c", 0.2404, 0.5483, 0.4621], ["P", "6c", 0.0881, 0.3334, 0.0986], ["O", "6c", 0.0137, 0.2248, 0.6657], ["O", "6c", 0.0453, 0.4571, 0.5173], ["O", "6c", 0.0773, 0.8658, 0.5101], ["O", "6c", 0.1544, 0.7507, 0.7249], ["O", "6c", 0.2087, 0.5852, 0.8659], ["O", "6c", 0.2454, 0.7146, 0.3975]], "relaxed_in": "r²SCAN+U (U = 1.7 eV on Mn)", "starting_structure": "a measured one from the Crystallography Open Database"}, "ground_state": {"method": "r²SCAN+U", "program": "dft", "energy_above_hull_meV_per_atom": 0, "magnetic_order": "ferrimagnetic"}, "notes_on_the_results": {"notes": ["Every transition is moved up by 1.13 eV, which makes the least direct gap 6.02 eV, as in HSE06. The band gap in HSE06 is 5.86 eV, and without a phonon or the flip of a spin nothing is absorbed between the two.", "The transition across r²SCAN+U's least direct gap, at Γ, is forbidden or nearly so: its Kane energy 2|p|²/m is under 0.01 eV. The first transition at that point whose mean Kane energy is 1 eV or more lies 2.03 eV higher.", "Direct absorption that is under 1 per μm, but can still matter in a thick piece, begins at the least direct gap of 6.02 eV.", "The polarisations' onsets lie close together: their spread, from where one reaches 1 per μm to where all do, is 0.06 eV.", "The remaining notes are on the crystal's structure and ground state.", "Its opposed Mn moments are equal, as in an antiferromagnet, and it counts as ferrimagnetic only because no symmetry relates their sites."]}, "run_times": {"this_property": ["HSE06 single point with band energies (66 atoms, 9 k-points, bands at 4 k-points, spin-polarised): 4.5 min on 32 vCPUs (Intel Xeon).", "r²SCAN+U single point with independent-particle optics (66 atoms, 72 k-points, 370 bands, k·p interpolation between the k-points, spin-polarised): 5.2 min on 16 vCPUs (Intel Xeon).", "r²SCAN+U single point with independent-particle optics (66 atoms, 72 k-points, 1 k-point for the optics, 136 empty bands, spin-polarised): 4.7 min on 16 vCPUs (Intel Xeon).", "Together these used 5.0 vCPU-hours."]}}